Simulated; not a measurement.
{"formula": "InAl4S7", "space_group": "Pmn2_1", "property": "surface energy and band edges", "of": {"face": "(1 0 0)", "termination": "half a plane of InS, with AlS2 at 1.88 Å beneath it as cut"}, "method": {"name": "r²SCAN on a slab", "program": "dft"}, "notes": ["The cut leaves half of one plane on each side, and a face that ends in a whole plane can have very different values.", "The cut breaks 2.6 Al–S (2.27 Å) and 2.6 In–S (2.60 Å) bonds per nm², for the two new faces together.", "The slab is bare and stoichiometric. A learned potential (PET-OMat) chose its cut and starting positions, from which r²SCAN relaxed it, with its middle held.", "The remaining notes are on the crystal's structure and ground state.", "r²SCAN can choose the wrong magnetic order, or give one to a crystal that really has none."], "caution": "Some of these results are doubtful; see the notes after them.", "structure": {"cell": {"a": 15.118, "b": 6.391, "c": 6.035}, "sites": [["In", "2a", 0, 0.0629, 0], ["Al", "4b", 0.1238, 0.3432, 0.4881], ["Al", "4b", 0.2446, 0.8214, 0.496], ["S", "2a", 0, 0.16, 0.5776], ["S", "4b", 0.1233, 0.6673, 0.6066], ["S", "4b", 0.126, 0.3202, 0.1105], ["S", "4b", 0.2448, 0.1621, 0.6153]], "relaxed_in": "r²SCAN", "starting_structure": "a calculated one from the Alexandria database", "slab": {"atoms": 96, "thickness_A": 30.2, "surface_cell": {"a": 6.04, "b": 12.78, "gamma": 90.0}}}, "values": {"surface_energy_J_per_m2": null, "ionisation_energy_eV": null, "electron_affinity_eV": null}, "ground_state": {"method": "r²SCAN", "program": "dft", "energy_above_hull_meV_per_atom": 69, "magnetic_order": "antiferromagnetic"}, "notes_on_the_results": {"notes": ["More than 3.5 Å below the face, neighbouring atoms move 0.7 Å against each other as the slab relaxes, so it may no longer be a piece of this crystal. So its figures are unreliable, and none is given as a value.", "The remaining notes are on the crystal's structure and ground state.", "Where a spin is spread over several atoms, as here, the gap in r²SCAN was typically about half of HSE06's in our tests."], "on_the_method": {"known_error": "None applies, since it gives no value."}}, "run_times": {"this_property": ["The learned potential PET-OMat, first guess at the structure, which DFT may not use (48 atoms): 13 s on 4 vCPUs (Intel Xeon).", "The learned potential PET-OMat, screening and relaxations of candidate slabs, 4 runs: from 4.1 min (at most 96 atoms, 1 face) to 12 min (at most 200 atoms, 8 faces) on 16 vCPUs (AMD EPYC), summing to 32 min.", "r²SCAN relaxation in a fixed cell, 7 runs (spin-polarised, cell with vacuum): from 51 s (48 atoms, 6 k-points, 5 steps) to 5.6 min (96 atoms, 8 k-points, 11 steps) on 16 vCPUs, summing to 18 min.", "r²SCAN single point, 13 runs (spin-polarised): from 23 s (48 atoms, 6 k-points, cell with vacuum) to 3.1 min (96 atoms, 15 k-points, cell with vacuum) on 16 vCPUs, summing to 16 min.", "r²SCAN single point with band energies, 4 runs (spin-polarised): from 15 s (48 atoms, 8 k-points, bands at 1 k-point) to 5.1 min (96 atoms, 10 k-points, bands at 14 k-points, cell with vacuum) on 16 vCPUs (AMD EPYC), summing to 14 min.", "HSE06 single point with band energies (48 atoms, 4 k-points, bands at 3 k-points, spin-polarised): 57 s on 32 vCPUs (AMD EPYC).", "HSE06 single point (48 atoms, 6 k-points, spin-polarised, cell with vacuum): 4.2 min on 16 vCPUs (AMD EPYC).", "Together these used 23 vCPU-hours.", "These runs were for 4 cuts of its faces together."]}}